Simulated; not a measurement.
{"formula": "Cs2USBr5", "space_group": "I4mm", "property": "band gap", "method": {"name": "HSE06, without phonons or spin–orbit coupling", "program": "dft", "known_error": "We have no test on such magnets, and in our tests on four magnetic dioxides of actinides HSE06 missed the measured gap by 0.3 eV on average."}, "notes": ["Whether the gap is direct is judged in the zone of the magnetic cell, which is twice as large as the crystal's primitive cell and folds its bands.", "Spin–orbit coupling, which is left out, splits a partly filled f shell, and may change this gap markedly.", "The remaining notes are on the crystal's structure and ground state.", "The ground state's moments on uranium are the spins alone, without the orbital moments that spin–orbit coupling brings. The real moments on uranium, and their order, may be quite different, or they may vanish.", "r²SCAN+U can choose the wrong magnetic order, or give one to a crystal that really has none."], "values": {"band_gap_eV": 2.8, "gap_type": "indirect", "least_direct_gap_eV": 2.88, "band_gap_with_spin_orbit_eV": null, "sizes_of_the_largest_moments_within_atomic_spheres_μB": {"U": 1.12, "S": 0.11}}, "structure": {"cell": {"a": 7.82, "c": 11.105}, "sites": [["Cs", "4b", 0, 0.5, 0], ["U", "2a", 0, 0, 0.2391], ["S", "2a", 0, 0, 0.0244], ["Br", "2a", 0, 0, 0.4885], ["Br", "8c", 0.2499, 0.2499, 0.2504]], "relaxed_in": "r²SCAN+U (U = 1 eV on uranium)", "starting_structure": "a calculated one from the Alexandria database"}, "ground_state": {"method": "r²SCAN+U", "program": "dft", "energy_above_hull_meV_per_atom": 65, "band_gap_eV": 1.77, "band_gap_with_spin_orbit_eV": 1.52, "magnetic_order": "antiferromagnetic"}, "notes_on_the_results": {"notes": ["HSE06 with spin–orbit coupling isn't set up here for magnets. The change that the coupling makes in r²SCAN+U would leave a gap of 2.56 eV, but what it does to this partly filled shell there needn't hold in HSE06.", "The remaining notes are on the crystal's structure and ground state.", "The spins lie 7.8 Å or more apart and hardly couple, so they would be paramagnetic at all but the lowest temperatures."]}, "run_times": {"this_property": ["HSE06 single point with band energies, 2 runs (18 atoms, 18 k-points, bands at 6 k-points, spin-polarised): 5.6 to 8.2 min each on 32 vCPUs (Intel Xeon).", "PBEsol+U single point, 2 runs (18 atoms, 4 k-points, spin-polarised): 22 to 31 s each on 4 vCPUs (Intel Xeon).", "PBEsol+U search for the lowest filling of the orbitals (18 atoms, 4 k-points, spin-polarised, light settings): 38 s on 4 vCPUs (Intel Xeon).", "Together these used 7.4 vCPU-hours."]}}